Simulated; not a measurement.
{"formula": "ZrRu", "space_group": "Pm-3m", "property": "relaxed structure and ground state", "method": {"name": "PBE0", "program": "dft", "in_general": "The crystal is relaxed with density functional theory in a plane-wave PAW code, using PBE0, a hybrid functional with a quarter of exact exchange, with spin. DFT starts from a learned potential's guess (PET-MAD or PET-OMat) where that lies near the starting structure, and from the starting structure too where the guess goes far. A few collinear magnetic orders are tried wherever a moment survives, and the relaxation keeps the starting symmetry unless such an order lowers it. All this is at 0 K, for perfectly ordered crystals, without zero-point energy, spin–orbit coupling, a Hubbard U or long-range dispersion forces. Here r²SCAN relaxes each crystal first and searches its magnetic orders. PBE0 then relaxes it again on a coarser k-mesh, and its energy is corrected to the usual mesh by the change that r²SCAN shows between the two. In HSE06, where we tested it, that leaves an error of about 2 meV per atom in an insulator, and up to 20 in a metal. Where both functionals give a crystal no moments and a gap of over 0.15 eV, and r²SCAN shows that the coarser mesh displaces its structure, that is corrected in the same way."}, "notes": ["PBE0 began from r²SCAN's result, and ran on a coarser k-mesh. Its energy is corrected to the usual mesh by the change that r²SCAN shows between the two, which in a metal leaves it uncertain by 5 to 20 meV per atom."], "structure": {"cell": {"a": 3.25}, "sites": [["Zr", "1a", 0, 0, 0], ["Ru", "1b", 0.5, 0.5, 0.5]], "relaxed_in": "PBE0", "starting_structure": "a measured one from the Crystallography Open Database", "before_relaxation": {"space_group": "Pm-3m", "cell": {"a": 3.25}, "sites": [["Zr", "1a", 0, 0, 0], ["Ru", "1b", 0.5, 0.5, 0.5]]}}, "values": {"volume_Å3_per_atom": 17.17, "density_g_per_cm3": 9.3, "formation_energy_eV_per_atom": -0.925, "band_gap_eV": 0.0, "magnetic_order": "none"}, "measured": ["Measured at an unlisted temperature: a = 3.250 Å (Zeitschrift für Metallkunde 54, 455, 1963; COD 1539013). The relaxed volume is the same."], "notes_on_the_results": {"notes": ["Relaxed ZrRu: space group Pm-3m, 2 atoms in the primitive cell, 17.17 Å³ per atom, 9.30 g/cm³", "Neighbours: Zr has 8 Ru at 2.81 Å and 6 Zr at 3.25 Å. Ru has 8 Zr at 2.81 Å and 6 Ru at 3.25 Å.", "Formation energy: −0.925 eV per atom, from hcp Zr (space group P6_3/mmc) and hcp Ru (space group P6_3/mmc).", "Magnetism: no moments. No lower state with moments came from a search in r²SCAN, or from a start with high spins in PBE0.", "r²SCAN had relaxed the crystal to 17.31 Å³ per atom.", "Band gap (PBE0): none, so it is a metal."]}, "run_times": {"this_calculation": ["r²SCAN single point, 6 runs (2 atoms): from 1 s (1,458 k-points, light settings) to 5 s (1,458 k-points, spin-polarised, light settings) on 4 vCPUs, summing to 17 s.", "r²SCAN relaxation, 3 runs (2 atoms): from 16 s to 39 s (both of those: 2,916 k-points, spin-polarised, 5 steps) on 4 vCPUs, summing to 77 s.", "PBE0 single point, 3 runs (2 atoms, 1,372 k-points): from 22 s to 94 s (spin-polarised) on 16 vCPUs, summing to 2.8 min.", "PBE0 relaxation (2 atoms, 1,372 k-points, 4 steps): 2.2 min on 16 vCPUs (Intel Xeon).", "Together these used 87 vCPU-minutes."]}}